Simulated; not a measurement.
{"pair": "P–Fe", "atomic_numbers": [15, 26], "series": ["Short-range repulsion between P and another atom", "Short-range repulsion between Fe and another atom"], "about": "The energy of two neutral atoms as they're pushed together, over that of the separate atoms in the same method. It sets how an ion scatters and slows in plasma etching, sputtering and implantation. Each value is that of the lowest electronic state found with the nuclei at rest. A real collision can be too fast to stay in that state, and can eject electrons, and in a solid the neighbours change the last few eV.", "method": "All-electron calculations in PySCF, spin-unrestricted, with scalar relativity (spin-free X2C), Gaussian nuclei, density fitting and no spin–orbit coupling. The basis is Dyall's uncontracted all-electron triple-zeta one, to which we added even-tempered diffuse functions, and d and f functions in its gaps. It has no counterpoise correction. Of the functionals, r²SCAN is the main one, and only ωB97M-V has a term for dispersion.", "search": "At each distance r²SCAN searched the spins and the numbers of filled σ, π, δ and φ orbitals, in the like double-zeta basis, with real orbitals and the symmetry C2v. It moved one electron at a time, tried the neighbouring distances' configurations and orbitals, and tried opposite spins on the two atoms. The other methods ranked up to twelve of its configurations within 2 eV of its lowest, in that basis. Its own lowest few and each of theirs were then run in the triple-zeta basis, where each method gives its lowest. They all start from r²SCAN's orbitals, so they can miss a state that it puts higher or lacks, as where Hartree–Fock would part the two spins further, or slide into another of the same symmetry. No solution's stability was tested, so one may be a saddle point, and too high. For each free atom, up to eight within 2 eV were run in every method. A d-block atom was also run from every high-spin filling of its s and d orbitals, and of their hybrids. Under about 100 eV, Hartree–Fock then made a like search of its own for the pair, and gives the lower of its two results. MP2 and CCSD(T) weren't run on that search's states.", "correlated_methods": "CCSD(T) is unrestricted MP2 in the triple-zeta basis, plus the difference between CCSD(T) and MP2 in the double-zeta one, without its highest empty orbitals. For the pair it's the lowest over the configurations that are lowest in r²SCAN, ωB97M-V or MP2. A run with an amplitude over 0.6 has broken down, and isn't counted, for the pair or for an atom. CCSD(T) also needs the same Hartree–Fock determinant in both bases. So under 100 eV it isn't given where a jump in the difference between their MP2 correlation energies suggests otherwise, as at about 0.2% of points. MP2 and CCSD(T) correlate the outer 29 of the 41 electrons, and are given only at distances where a gap still lies between those and the rest. In MP2 tests of four heavy pairs that freeze shallow shells, that raised the repulsion by up to 4% at 20 to 110 eV, and by up to 16% at a few eV.", "formulas": "ZBL, Kr–C and Molière aren't calculations of this pair. They're the general screened Coulomb formulas that simulators of sputtering and implantation use, with the last two on Firsov's screening length, as in SDTrimSP's manual (Mutzke et al., report IPP 2019-02).", "numerical_checks": "A sample of 89 pairs was searched again, about twice as widely. Atoms with open d shells are the hardest to search, and there is one such atom in 39 of those pairs, and two in 14. Of the sample's 1845 distances, the second search was over 0.05 eV lower at 5 (at worst by 0.08 eV, for Mg–La at 2.2 Å, or 4% of its energy of 2.11 eV), and the first at 4 (at worst by 0.12 eV, for Br–Zr at 2 Å, or 7.1% of its energy of -1.67 eV). At 24 test geometries of 12 pairs, a much finer grid, exact integrals on the same density, and dropping fewer nearly dependent functions each moved r²SCAN's repulsion by at most 0.004 eV, and at most 0.7%.", "lab_check": "This sort of pair hasn't been checked against measurements, which we have only for pairs of noble gases. Pairs of noble gases missed our check against 26 curves of 14 pairs, which were fitted to the scattering of fast beams between 1954 and 1974, and mostly come from one review (Leonas, Sov. Phys. Usp. 15, 266 (1973)). At the middles of those curves, from 0.4 to 78 eV, r²SCAN's closest approach is off by a mean 5.4% (the mark was 5%, the signed mean is +3.7% and the worst 13%), CCSD(T)'s by 5.4% and the ZBL formula's by 9.7%. In its changes between pairs, of a mean 0.61 Å, r²SCAN is off by 21% (the mark was a third), with the right sign in 219 of the 222 over 0.1 Å.", "doubts": ["Some of these results are doubtful; see the notes after them."], "free_atoms_in_r²SCAN": {"P": {"spin": 3, "highest_filled_level_eV": -6.68}, "Fe": {"spin": 4, "highest_filled_level_eV": -4.53}}, "energies_eV": [{"distance_Å": 0.2, "r²SCAN": 7478.2, "LDA": 7462.4, "PBE0": 7475.1, "ωB97M-V": 7479.1, "Hartree–Fock": 7483.5, "MP2": 7478.6, "CCSD(T)": 7479.2, "ZBL": 7439.8, "Kr–C": 7600.3, "Molière": 7344.4}, {"distance_Å": 0.25, "r²SCAN": 4764.0, "LDA": 4750.1, "PBE0": 4761.7, "ωB97M-V": 4764.8, "Hartree–Fock": 4772.0, "MP2": 4766.2, "CCSD(T)": 4767.1, "ZBL": 4640.5, "Kr–C": 4805.5, "Molière": 4716.9}, {"distance_Å": 0.3, "r²SCAN": 3114.3, "LDA": 3103.2, "PBE0": 3112.4, "ωB97M-V": 3115.0, "Hartree–Fock": 3119.4, "MP2": 3114.8, "CCSD(T)": 3115.5, "ZBL": 3059.8, "Kr–C": 3213.6, "Molière": 3231.5}, {"distance_Å": 0.35, "r²SCAN": 2111.0, "LDA": 2101.6, "PBE0": 2109.6, "ωB97M-V": 2111.7, "Hartree–Fock": 2115.7, "MP2": 2110.9, "CCSD(T)": 2111.7, "ZBL": 2102.1, "Kr–C": 2235.6, "Molière": 2317.7}, {"distance_Å": 0.4, "r²SCAN": 1479.6, "LDA": 1470.6, "PBE0": 1478.8, "ωB97M-V": 1480.3, "Hartree–Fock": 1486.6, "MP2": 1480.2, "CCSD(T)": 1481.3, "ZBL": 1491.3, "Kr–C": 1602.0, "Molière": 1718.6}, {"distance_Å": 0.45, "r²SCAN": 1063.2, "LDA": 1054.9, "PBE0": 1062.6, "ωB97M-V": 1064.2, "Hartree–Fock": 1070.8, "MP2": 1064.0, "CCSD(T)": 1065.5, "ZBL": 1085.7, "Kr–C": 1175.4, "Molière": 1306.1}, {"distance_Å": 0.5, "r²SCAN": 783.2, "LDA": 775.6, "PBE0": 782.7, "ωB97M-V": 784.0, "Hartree–Fock": 790.9, "MP2": 783.5, "CCSD(T)": 785.2, "ZBL": 807.5, "Kr–C": 879.2, "Molière": 1011.1}, {"distance_Å": 0.6, "r²SCAN": 454.1, "LDA": 448.4, "PBE0": 453.7, "ωB97M-V": 454.7, "Hartree–Fock": 460.5, "MP2": 454.1, "CCSD(T)": 455.6, "ZBL": 470.0, "Kr–C": 515.4, "Molière": 630.3}, {"distance_Å": 0.7, "r²SCAN": 271.1, "LDA": 266.5, "PBE0": 271.1, "ωB97M-V": 272.0, "Hartree–Fock": 277.7, "MP2": 270.9, "CCSD(T)": 272.6, "ZBL": 288.0, "Kr–C": 317.4, "Molière": 407.3}, {"distance_Å": 0.8, "r²SCAN": 157.5, "LDA": 153.6, "PBE0": 157.8, "ωB97M-V": 158.4, "Hartree–Fock": 164.2, "MP2": 156.8, "CCSD(T)": 158.8, "ZBL": 183.4, "Kr–C": 203.0, "Molière": 269.6}, {"distance_Å": 0.9, "r²SCAN": 92.02, "LDA": 88.11, "PBE0": 92.62, "ωB97M-V": 92.88, "Hartree–Fock": 99.8, "MP2": 90.67, "CCSD(T)": 93.25, "ZBL": 120.3, "Kr–C": 133.8, "Molière": 181.5}, {"distance_Å": 1.0, "r²SCAN": 55.23, "LDA": 51.62, "PBE0": 55.99, "ωB97M-V": 56.09, "Hartree–Fock": 63.13, "MP2": 52.05, "CCSD(T)": 56.3, "ZBL": 80.84, "Kr–C": 90.26, "Molière": 123.9}, {"distance_Å": 1.1, "r²SCAN": 34.4, "LDA": 31.0, "PBE0": 35.27, "ωB97M-V": 35.24, "Hartree–Fock": 41.24, "MP2": 31.39, "CCSD(T)": 35.29, "ZBL": 55.4, "Kr–C": 62.02, "Molière": 85.38}, {"distance_Å": 1.2, "r²SCAN": 21.12, "LDA": 18.26, "PBE0": 21.79, "ωB97M-V": 21.92, "Hartree–Fock": 27.2, "MP2": 18.98, "CCSD(T)": 22.23, "ZBL": 38.62, "Kr–C": 43.24, "Molière": 59.35}, {"distance_Å": 1.3, "r²SCAN": 12.42, "LDA": 9.789, "PBE0": 13.1, "ωB97M-V": 13.03, "Hartree–Fock": 18.32, "MP2": 11.13, "ZBL": 27.34, "Kr–C": 30.5, "Molière": 41.55}, {"distance_Å": 1.4, "r²SCAN": 6.617, "LDA": 4.123, "PBE0": 7.362, "ωB97M-V": 7.279, "Hartree–Fock": 12.52, "MP2": 5.44, "CCSD(T)": 7.444, "ZBL": 19.63, "Kr–C": 21.72, "Molière": 29.26}, {"distance_Å": 1.5, "r²SCAN": 2.902, "LDA": 0.53, "PBE0": 3.703, "ωB97M-V": 3.627, "Hartree–Fock": 8.684, "MP2": 4.01, "CCSD(T)": 3.925, "ZBL": 14.27, "Kr–C": 15.59, "Molière": 20.71}, {"distance_Å": 1.6, "r²SCAN": 0.587, "LDA": -1.664, "PBE0": 1.354, "ωB97M-V": 1.366, "Hartree–Fock": 5.999, "MP2": 1.023, "CCSD(T)": 1.56, "ZBL": 10.5, "Kr–C": 11.26, "Molière": 14.73}, {"distance_Å": 1.8, "r²SCAN": -1.874, "LDA": -3.5, "PBE0": -1.175, "ωB97M-V": -0.877, "Hartree–Fock": 2.573, "MP2": -1.294, "CCSD(T)": -0.609, "ZBL": 5.874, "Kr–C": 5.958, "Molière": 7.531}, {"distance_Å": 2.0, "r²SCAN": -2.569, "LDA": -3.78, "PBE0": -1.94, "ωB97M-V": -1.602, "Hartree–Fock": 0.985, "MP2": -1.015, "CCSD(T)": -1.318, "ZBL": 3.411, "Kr–C": 3.202, "Molière": 3.899}], "closest_approach": {"about": "The turning point of a head-on collision with that energy in the centre-of-mass frame, by interpolating each method's energies.", "values": [{"energy_eV": 1, "distance_Å": {"r²SCAN": 1.578, "LDA": 1.484, "PBE0": 1.619, "ωB97M-V": 1.622, "Hartree–Fock": 1.997, "MP2": 1.601, "CCSD(T)": 1.635, "ZBL": 2.498, "Kr–C": 2.385, "Molière": 2.423}, "formulas'_errors_in_%_of_r²SCAN's_distance": {"ZBL": 58.3, "Kr–C": 51.1, "Molière": 53.5}, "of_the_methods_but_Hartree–Fock": {"spread_in_%_of_r²SCAN's_distance": 9.6, "against_ZBL": "all stop the atoms closer together"}}, {"energy_eV": 3, "distance_Å": {"r²SCAN": 1.497, "LDA": 1.427, "PBE0": 1.526, "ωB97M-V": 1.523, "Hartree–Fock": 1.765, "MP2": 1.534, "CCSD(T)": 1.534, "ZBL": 2.049, "Kr–C": 2.021, "Molière": 2.081}, "formulas'_errors_in_%_of_r²SCAN's_distance": {"ZBL": 36.9, "Kr–C": 35.1, "Molière": 39.0}, "of_the_methods_but_Hartree–Fock": {"spread_in_%_of_r²SCAN's_distance": 7.2, "against_ZBL": "all stop the atoms closer together"}}, {"energy_eV": 10, "distance_Å": {"r²SCAN": 1.337, "LDA": 1.297, "PBE0": 1.349, "ωB97M-V": 1.347, "Hartree–Fock": 1.461, "MP2": 1.316, "CCSD(T)": 1.349, "ZBL": 1.616, "Kr–C": 1.637, "Molière": 1.715}, "formulas'_errors_in_%_of_r²SCAN's_distance": {"ZBL": 20.9, "Kr–C": 22.5, "Molière": 28.3}, "of_the_methods_but_Hartree–Fock": {"spread_in_%_of_r²SCAN's_distance": 3.9, "against_ZBL": "all stop the atoms closer together"}}, {"energy_eV": 30, "distance_Å": {"r²SCAN": 1.129, "LDA": 1.106, "PBE0": 1.134, "ωB97M-V": 1.134, "Hartree–Fock": 1.176, "MP2": 1.109, "CCSD(T)": 1.136, "ZBL": 1.273, "Kr–C": 1.305, "Molière": 1.393}, "formulas'_errors_in_%_of_r²SCAN's_distance": {"ZBL": 12.8, "Kr–C": 15.6, "Molière": 23.4}, "of_the_methods_but_Hartree–Fock": {"spread_in_%_of_r²SCAN's_distance": 2.6, "against_ZBL": "all stop the atoms closer together"}}, {"energy_eV": 100, "distance_Å": {"r²SCAN": 0.884, "LDA": 0.877, "PBE0": 0.885, "ωB97M-V": 0.886, "Hartree–Fock": 0.9, "MP2": 0.882, "CCSD(T)": 0.887, "ZBL": 0.946, "Kr–C": 0.973, "Molière": 1.057}, "formulas'_errors_in_%_of_r²SCAN's_distance": {"ZBL": 7.0, "Kr–C": 10.1, "Molière": 19.6}, "of_the_methods_but_Hartree–Fock": {"spread_in_%_of_r²SCAN's_distance": 1.1, "against_ZBL": "all stop the atoms closer together"}}, {"energy_eV": 300, "distance_Å": {"r²SCAN": 0.681, "LDA": 0.678, "PBE0": 0.681, "ωB97M-V": 0.681, "Hartree–Fock": 0.685, "MP2": 0.68, "CCSD(T)": 0.682, "ZBL": 0.691, "Kr–C": 0.712, "Molière": 0.774}, "formulas'_errors_in_%_of_r²SCAN's_distance": {"ZBL": 1.6, "Kr–C": 4.7, "Molière": 13.7}, "of_the_methods_but_Hartree–Fock": {"spread_in_%_of_r²SCAN's_distance": 0.6, "against_ZBL": "all stop the atoms closer together"}}, {"energy_eV": 1000, "distance_Å": {"r²SCAN": 0.4597, "LDA": 0.4584, "PBE0": 0.4596, "ωB97M-V": 0.4599, "Hartree–Fock": 0.461, "MP2": 0.4598, "CCSD(T)": 0.4601, "ZBL": 0.4636, "Kr–C": 0.4774, "Molière": 0.502}, "formulas'_errors_in_%_of_r²SCAN's_distance": {"ZBL": 0.8, "Kr–C": 3.9, "Molière": 9.2}, "of_the_methods_but_Hartree–Fock": {"spread_in_%_of_r²SCAN's_distance": 0.4, "against_ZBL": "all stop the atoms closer together"}}, {"energy_eV": 3000, "distance_Å": {"r²SCAN": 0.3046, "LDA": 0.3042, "PBE0": 0.3046, "ωB97M-V": 0.3047, "Hartree–Fock": 0.3048, "MP2": 0.3047, "CCSD(T)": 0.3047, "ZBL": 0.3025, "Kr–C": 0.3091, "Molière": 0.3107}, "formulas'_errors_in_%_of_r²SCAN's_distance": {"ZBL": -0.7, "Kr–C": 1.5, "Molière": 2.0}, "of_the_methods_but_Hartree–Fock": {"spread_in_%_of_r²SCAN's_distance": 0.2, "against_ZBL": "all stop the atoms farther apart"}}]}, "momentum_transfer_cross_section": {"about": "The classical scattering integral of 1 − cos θ over the impact area, at that energy in the centre-of-mass frame, by our own quadrature. A calculated curve counts only where it's positive, so the pair's attraction is left out. The nuclear stopping is the energy that the moving atom loses to one at rest, integrated over the impact area, and so is that area times half its loss in a head-on collision. It's for the elements' mean masses, and leaves out electronic stopping.", "values": [{"energy_eV": 100, "area_Å²": {"r²SCAN": 2.88, "LDA": 2.82, "PBE0": 2.89, "ωB97M-V": 2.9, "MP2": 2.82, "CCSD(T)": 2.9, "ZBL": 3.39, "Kr–C": 3.59, "Molière": 4.2}, "formulas'_errors_in_%_of_r²SCAN's_area": {"ZBL": 17.6, "Kr–C": 24.7, "Molière": 45.6}, "nuclear_stopping": {"P on Fe": {"energy_in_the_laboratory_eV": 155, "eV_Å²": {"r²SCAN": 206.0, "ZBL": 242.0}}, "Fe on P": {"energy_in_the_laboratory_eV": 280, "eV_Å²": {"r²SCAN": 371.0, "ZBL": 436.0}}}}, {"energy_eV": 300, "area_Å²": {"r²SCAN": 1.76, "LDA": 1.75, "PBE0": 1.76, "ωB97M-V": 1.77, "MP2": 1.76, "CCSD(T)": 1.77, "ZBL": 1.88, "Kr–C": 2.0, "Molière": 2.37}, "formulas'_errors_in_%_of_r²SCAN's_area": {"ZBL": 6.6, "Kr–C": 13.2, "Molière": 34.4}, "nuclear_stopping": {"P on Fe": {"energy_in_the_laboratory_eV": 466, "eV_Å²": {"r²SCAN": 377.0, "ZBL": 402.0}}, "Fe on P": {"energy_in_the_laboratory_eV": 841, "eV_Å²": {"r²SCAN": 680.0, "ZBL": 725.0}}}}, {"energy_eV": 1000, "area_Å²": {"r²SCAN": 0.874, "LDA": 0.869, "PBE0": 0.874, "ωB97M-V": 0.875, "MP2": 0.875, "CCSD(T)": 0.876, "ZBL": 0.888, "Kr–C": 0.943, "Molière": 1.08}, "formulas'_errors_in_%_of_r²SCAN's_area": {"ZBL": 1.5, "Kr–C": 7.9, "Molière": 23.8}, "nuclear_stopping": {"P on Fe": {"energy_in_the_laboratory_eV": 1555, "eV_Å²": {"r²SCAN": 624.0, "ZBL": 634.0}}, "Fe on P": {"energy_in_the_laboratory_eV": 2803, "eV_Å²": {"r²SCAN": 1120.0, "ZBL": 1140.0}}}}, {"energy_eV": 3000, "area_Å²": {"r²SCAN": 0.402, "LDA": 0.401, "PBE0": 0.402, "ωB97M-V": 0.402, "MP2": 0.403, "CCSD(T)": 0.403, "ZBL": 0.401, "Kr–C": 0.423, "Molière": 0.449}, "formulas'_errors_in_%_of_r²SCAN's_area": {"ZBL": -0.3, "Kr–C": 5.2, "Molière": 11.5}, "nuclear_stopping": {"P on Fe": {"energy_in_the_laboratory_eV": 4664, "eV_Å²": {"r²SCAN": 861.0, "ZBL": 859.0}}, "Fe on P": {"energy_in_the_laboratory_eV": 8409, "eV_Å²": {"r²SCAN": 1550.0, "ZBL": 1550.0}}}}]}, "electronic_states": {"about": "In r²SCAN. The screening is the energy as a share of the bare nuclei's repulsion. The spin is the excess of electrons with one spin over those with the other, or 2S. Where S² is well over S(S + 1), the determinant mixes several spin states, and its spin needn't be the true ground state's. Other methods' spins are given where their lowest configuration's differs. A dipole is positive if the second atom's end is. The next configuration's energy is over the lowest's, and is given only where one that was run lies within 1 eV. It has to differ in its numbers of σ, π, δ or φ electrons, or of doubly filled orbitals.", "values": [{"distance_Å": 0.2, "screening": 0.266, "electrons": "18 σ, 19 π, 4 δ", "spin": 1, "S²": 0.77, "highest_filled_level_eV": -4.55, "dipole_D": -4.86, "starts_tried": 8}, {"distance_Å": 0.25, "screening": 0.212, "electrons": "20 σ, 17 π, 4 δ", "spin": 1, "S²": 0.77, "highest_filled_level_eV": -3.31, "dipole_D": -3.07, "starts_tried": 9}, {"distance_Å": 0.3, "screening": 0.166, "electrons": "20 σ, 17 π, 4 δ", "spin": 1, "S²": 0.76, "highest_filled_level_eV": -2.9, "dipole_D": -3.05, "starts_tried": 8}, {"distance_Å": 0.35, "screening": 0.132, "electrons": "20 σ, 17 π, 4 δ", "spin": 1, "S²": 0.76, "highest_filled_level_eV": -2.54, "dipole_D": -3.07, "starts_tried": 8}, {"distance_Å": 0.4, "screening": 0.105, "electrons": "20 σ, 17 π, 4 δ", "spin": 1, "S²": 0.75, "highest_filled_level_eV": -4.06, "dipole_D": -1.19, "starts_tried": 10}, {"distance_Å": 0.45, "screening": 0.0852, "electrons": "19 σ, 18 π, 4 δ", "spin": 3, "S²": 3.75, "highest_filled_level_eV": -4.88, "dipole_D": 0.85, "starts_tried": 11}, {"distance_Å": 0.5, "screening": 0.0697, "electrons": "19 σ, 18 π, 4 δ", "spin": 3, "S²": 3.75, "highest_filled_level_eV": -4.4, "dipole_D": 0.26, "spin_in_other_methods": {"ωB97M-V": 1, "MP2": 1, "CCSD(T)": 1}, "next_configuration_eV": 0.13, "starts_tried": 10}, {"distance_Å": 0.6, "screening": 0.0485, "electrons": "18 σ, 19 π, 4 δ", "spin": 1, "S²": 0.76, "highest_filled_level_eV": -4.44, "dipole_D": 3.64, "next_configuration_eV": 0.9, "starts_tried": 10}, {"distance_Å": 0.7, "screening": 0.0338, "electrons": "19 σ, 18 π, 4 δ", "spin": 3, "S²": 3.76, "highest_filled_level_eV": -5.16, "dipole_D": 2.77, "starts_tried": 11}, {"distance_Å": 0.8, "screening": 0.0224, "electrons": "19 σ, 18 π, 4 δ", "spin": 3, "S²": 3.76, "highest_filled_level_eV": -5.05, "dipole_D": 2.98, "next_configuration_eV": 0.77, "starts_tried": 13}, {"distance_Å": 0.9, "screening": 0.0147, "electrons": "20 σ, 17 π, 4 δ", "spin": 1, "S²": 0.77, "highest_filled_level_eV": -3.96, "dipole_D": 3.1, "spin_in_other_methods": {"Hartree–Fock": 3}, "next_configuration_eV": 0.73, "starts_tried": 15}, {"distance_Å": 1.0, "screening": 0.00983, "electrons": "20 σ, 17 π, 4 δ", "spin": 1, "S²": 0.78, "highest_filled_level_eV": -3.63, "dipole_D": 2.18, "spin_in_other_methods": {"Hartree–Fock": 5}, "next_configuration_eV": 0.69, "starts_tried": 16}, {"distance_Å": 1.1, "screening": 0.00674, "electrons": "21 σ, 16 π, 4 δ", "spin": 1, "S²": 0.75, "highest_filled_level_eV": -3.79, "dipole_D": -1.37, "spin_in_other_methods": {"PBE0": 3, "Hartree–Fock": 5}, "next_configuration_eV": 0.09, "starts_tried": 21}, {"distance_Å": 1.2, "screening": 0.00451, "electrons": "21 σ, 17 π, 3 δ", "spin": 3, "S²": 3.76, "highest_filled_level_eV": -4.13, "dipole_D": 0.24, "spin_in_other_methods": {"LDA": 1, "Hartree–Fock": 5, "MP2": 1, "CCSD(T)": 1}, "next_configuration_eV": 0.28, "starts_tried": 40}, {"distance_Å": 1.3, "screening": 0.00287, "electrons": "22 σ, 16 π, 3 δ", "spin": 1, "S²": 0.76, "highest_filled_level_eV": -4.43, "dipole_D": 0.06, "spin_in_other_methods": {"Hartree–Fock": 5}, "next_configuration_eV": 0.12, "starts_tried": 40}, {"distance_Å": 1.4, "screening": 0.00165, "electrons": "22 σ, 16 π, 3 δ", "spin": 1, "S²": 0.78, "highest_filled_level_eV": -4.57, "dipole_D": 0.56, "spin_in_other_methods": {"Hartree–Fock": 5}, "next_configuration_eV": 0.27, "starts_tried": 40}, {"distance_Å": 1.5, "screening": 0.000775, "electrons": "22 σ, 16 π, 3 δ", "spin": 1, "S²": 0.81, "highest_filled_level_eV": -4.63, "dipole_D": 0.96, "spin_in_other_methods": {"Hartree–Fock": 5, "MP2": 5}, "next_configuration_eV": 0.23, "starts_tried": 39}, {"distance_Å": 1.6, "screening": 0.000167, "electrons": "22 σ, 16 π, 3 δ", "spin": 1, "S²": 0.9, "highest_filled_level_eV": -4.66, "dipole_D": 1.33, "spin_in_other_methods": {"PBE0": 5, "Hartree–Fock": 3, "MP2": 5}, "next_configuration_eV": 0.09, "starts_tried": 47}, {"distance_Å": 1.8, "screening": -0.000601, "electrons": "21 σ, 18 π, 2 δ", "spin": 5, "S²": 8.82, "highest_filled_level_eV": -5.12, "dipole_D": 3.16, "spin_in_other_methods": {"LDA": 1, "ωB97M-V": 3, "Hartree–Fock": 3, "MP2": 1, "CCSD(T)": 3}, "next_configuration_eV": 0.1, "starts_tried": 41}, {"distance_Å": 2.0, "screening": -0.000915, "electrons": "21 σ, 18 π, 2 δ", "spin": 5, "S²": 8.87, "highest_filled_level_eV": -5.14, "dipole_D": 3.65, "spin_in_other_methods": {"LDA": 3, "ωB97M-V": 1, "Hartree–Fock": 3}, "next_configuration_eV": 0.12, "starts_tried": 42}]}, "convergence_with_the_basis": [{"distance_Å": 0.3, "r²SCAN_eV": {"double_zeta": 3148.1, "triple_zeta": 3114.3, "quadruple_zeta": 3111.9}, "triple_over_quadruple_in_%": 0.1}, {"distance_Å": 0.7, "r²SCAN_eV": {"double_zeta": 274.6, "triple_zeta": 271.1, "quadruple_zeta": 270.8}, "triple_over_quadruple_in_%": 0.1}, {"distance_Å": 1.1, "r²SCAN_eV": {"double_zeta": 35.06, "triple_zeta": 34.4, "quadruple_zeta": 34.35}, "triple_over_quadruple_in_%": 0.1}, {"distance_Å": 1.5, "r²SCAN_eV": {"double_zeta": 3.093, "triple_zeta": 2.902, "quadruple_zeta": 2.879}, "triple_over_quadruple_in_%": 0.8}], "against_VASP": {"about": "How close VASP's PAW files can come. These are other runs than those above: r²SCAN without spin and with Fermi smearing of 0.3 eV, for the pair and its atoms, so that both codes treat spin and occupations alike. The values are free energies. VASP had its PBE-made files, a cubic box of 11 Å and the stated cutoff. Its error is against PySCF with all electrons, and includes those of its frozen cores, its overlapping spheres, its cutoff and its box, and that of PySCF's basis. The box's reached 3.5% in tests with Cs, at 3 eV. VASP's error is given as a percentage only where the all-electron repulsion is over 3 eV. A null is a run that didn't converge or finish, as VASP's may not where its spheres overlap far.", "values": [{"distance_Å": 0.8, "all_electrons_eV": 153.8, "VASP_eV": {"P and Fe at 400 eV": 65.08, "P and Fe_pv at 400 eV": 85.1, "P_h and Fe_sv_GW at 900 eV": 92.12}, "error_in_%": {"P and Fe at 400 eV": -57.7, "P and Fe_pv at 400 eV": -44.7, "P_h and Fe_sv_GW at 900 eV": -40.1}}, {"distance_Å": 0.9, "all_electrons_eV": 87.68, "VASP_eV": {"P and Fe at 400 eV": 43.45, "P and Fe_pv at 400 eV": 52.22, "P_h and Fe_sv_GW at 900 eV": 60.89}, "error_in_%": {"P and Fe at 400 eV": -50.4, "P and Fe_pv at 400 eV": -40.4, "P_h and Fe_sv_GW at 900 eV": -30.6}}, {"distance_Å": 1.0, "all_electrons_eV": 50.82, "VASP_eV": {"P and Fe at 400 eV": 30.09, "P and Fe_pv at 400 eV": 33.8, "P_h and Fe_sv_GW at 900 eV": 40.71}, "error_in_%": {"P and Fe at 400 eV": -40.8, "P and Fe_pv at 400 eV": -33.5, "P_h and Fe_sv_GW at 900 eV": -19.9}}, {"distance_Å": 1.1, "all_electrons_eV": 29.89, "VASP_eV": {"P and Fe at 400 eV": 20.92, "P and Fe_pv at 400 eV": 22.49, "P_h and Fe_sv_GW at 900 eV": 26.51}, "error_in_%": {"P and Fe at 400 eV": -30.0, "P and Fe_pv at 400 eV": -24.8, "P_h and Fe_sv_GW at 900 eV": -11.3}}, {"distance_Å": 1.2, "all_electrons_eV": 16.89, "VASP_eV": {"P and Fe at 400 eV": 13.68, "P and Fe_pv at 400 eV": 14.35, "P_h and Fe_sv_GW at 900 eV": 15.96}, "error_in_%": {"P and Fe at 400 eV": -19.0, "P and Fe_pv at 400 eV": -15.0, "P_h and Fe_sv_GW at 900 eV": -5.5}}, {"distance_Å": 1.3, "all_electrons_eV": 8.293, "VASP_eV": {"P and Fe at 400 eV": 7.578, "P and Fe_pv at 400 eV": 7.855, "P_h and Fe_sv_GW at 900 eV": 8.117}, "error_in_%": {"P and Fe at 400 eV": -8.6, "P and Fe_pv at 400 eV": -5.3, "P_h and Fe_sv_GW at 900 eV": -2.1}}, {"distance_Å": 1.4, "all_electrons_eV": 2.659, "VASP_eV": {"P and Fe at 400 eV": 2.749, "P and Fe_pv at 400 eV": 2.834, "P_h and Fe_sv_GW at 900 eV": 2.624}}, {"distance_Å": 1.5, "all_electrons_eV": -0.968, "VASP_eV": {"P and Fe at 400 eV": -0.74, "P and Fe_pv at 400 eV": -0.75, "P_h and Fe_sv_GW at 900 eV": -0.985}}, {"distance_Å": 1.6, "all_electrons_eV": -3.213, "VASP_eV": {"P and Fe at 400 eV": -3.041, "P and Fe_pv at 400 eV": -3.082, "P_h and Fe_sv_GW at 900 eV": -3.223}}, {"distance_Å": 1.8, "all_electrons_eV": -5.148, "VASP_eV": {"P and Fe at 400 eV": -5.095, "P and Fe_pv at 400 eV": -5.112, "P_h and Fe_sv_GW at 900 eV": -5.15}}, {"distance_Å": 2.0, "all_electrons_eV": -5.287, "VASP_eV": {"P and Fe at 400 eV": -5.267, "P and Fe_pv at 400 eV": -5.27, "P_h and Fe_sv_GW at 900 eV": -5.287}}]}, "notes_on_the_results": {"doubts": ["CCSD(T) isn't given at 1.3 Å, where its two bases seem to have ended in unlike determinants.", "At 2 Å a coupled-cluster amplitude is over 0.25, so one determinant describes the pair poorly, and MP2 and CCSD(T) are less sure there.", "At 1.1, 1.2, 1.4 Å MP2 is over 1.5 eV and over 10% from CCSD(T), so its second order isn't enough there."]}, "run_times": ["a free atom's levels in PySCF, in r²SCAN and then Hartree–Fock, to choose its frozen core, 2 runs (1 atoms): 3 to 9 s each on 16 vCPUs (AMD EPYC).", "all-electron runs of a free atom in PySCF: a search of its configurations in r²SCAN, and then LDA, PBE0, ωB97M-V, Hartree–Fock, MP2 and CCSD(T), 2 runs (1 atoms): 10 to 110 s each on 16 vCPUs (AMD EPYC, Intel Xeon).", "all-electron runs of the pair at each distance in PySCF: a search of its configurations in r²SCAN, and then LDA, PBE0, ωB97M-V, Hartree–Fock, MP2 and CCSD(T) (2 atoms): 4,461 s on 16 vCPUs (AMD EPYC).", "a search of the pair's configurations, in all-electron Hartree–Fock in PySCF (2 atoms): 2,678 s on 16 vCPUs (AMD EPYC).", "all-electron runs of a free atom in PySCF, from each high-spin filling of its s and d orbitals: r²SCAN, LDA, PBE0, ωB97M-V, Hartree–Fock, MP2 and CCSD(T) (1 atoms): 98 s on 16 vCPUs (AMD EPYC).", "all-electron r²SCAN single points without spin in PySCF, of the pair and its atoms (2 atoms): 91 s on 16 vCPUs (AMD EPYC)."]}